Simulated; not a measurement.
{"property": "adsorption energy", "adsorbate": "SiMe2(NMe2)2", "adsorbate_name": "bis(dimethylamino)dimethylsilane", "adsorbate_formula": "C6H18N2Si", "surface": "dried amorphous SiO₂, with strained, exposed Si and 1.4 free OH per nm²", "series": ["Adsorption of SiMe2(NMe2)2 on amorphous SiO₂, changing how the surface is ended"], "definition": "The energy of the slab with one adsorbate, less those of the relaxed clean slab and the free adsorbate, so that a negative one means binding. It has no zero-point, thermal or spin–orbit term.", "method": "Plane-wave PAW DFT, with a dipole correction and Gaussian smearing of 0.01 eV, extrapolated to none. r²SCAN+rVV10 relaxed the slabs at a cutoff of 570 eV with the Γ point. rev-vdW-DF2, RPBE-D3, HSE06-D3 and ωB97M-V are self-consistent single points on those structures, at 510 eV (570 for ωB97M-V). D3 is the dftd3 library's, with zero damping for RPBE and Becke–Johnson damping for HSE06. The free adsorbate is in a box, at Γ, relaxed from a conformer that the learned potential OrbMol chose. The DFT code's cutoffs are the middle of a smooth edge, and its single points have its search for lower electronic states. The slab's runs have no spin, and that with the adsorbate was tested for a magnetic state.", "slab": "The slab was cut from a glass that the learned potential PET-MAD-S 1.6 quenched from the melt, and that r²SCAN+rVV10 relaxed to zero stress. Its lower part is held, and the cut bonds there are capped with H or OH. That potential chose which silanols to condense, and annealed the top, and r²SCAN+rVV10 then chose among several forms. Its cell has 58 O, 29 Si and 8 H, and one adsorbate on one side, which is 0.69 per nm².", "search": "The learned potential PET-MAD with D3 and another learned potential proposed poses from 240 starts and 48 further moves. DFT took a few steps in 10 trials, and went on to relax 5. The search was for the whole molecule, and didn't look for its reactions, whose products may lie much lower. Starts were put in contact, so a barrier may lie between the gas and a structure here.", "known_errors": "Against 14 measured energies of small molecules on hydroxylated silica, r²SCAN+rVV10 failed our check. It missed them by 0.51 eV on average (95% of their mean), mostly binding too strongly, and changes between like cases by 0.30 eV (326%). The other methods' errors in the energies were 83% in rev-vdW-DF2, 78% in RPBE-D3, 101% in HSE06-D3 and 93% in ωB97M-V. All but one of those cases set a powder against the best site of a small patch of glass, which has deep hollows and strained Si. They leave out additions across a Si–O bond, by a rule made after the first results. On quartz, the one crystal, r²SCAN+rVV10's error was 5%. None of those adsorbates had Si. In 76 adsorptions of molecules on silicon and, less often, its oxide and nitride, mostly weak ones, the mean differences from our values corrected to CCSD(T) were 8% (0.05 eV) for r²SCAN+rVV10, 10% for rev-vdW-DF2, 12% for ωB97M-V, 15% for RPBE-D3 and 17% for HSE06-D3. In 70 random cases, two searches that were at least as thorough as this one differed by over 0.05 eV in five (by up to 1.2 eV, or about 50%), and in a sixth only one of them found a minimum with the molecule whole. So a lower structure is missed in a few per cent or more. In 25 cases, 1.3 to 2 times the area moved the energy by 0.02 eV on average (1%), and 0.19 at most. In 27 cases on nine crystalline faces, a slab half as thick again moved it by 0.01 eV on average (1%) and 0.08 at most, but on rutile TiO₂(110) the thickness moved it by up to 0.3 eV (12%). ", "notes": ["This is one patch of 1.5 nm² of one glass, whose sites differ from each other and from other patches'. It has strained small rings, and hollows about 5 Å deep. Its two silanols are a vicinal pair, with no hydrogen bond. One top Si is strongly flattened, and may be unusually reactive.", "The energies here count from a higher, metastable form."], "in_r²SCAN+rVV10": {"geometry": {"about": "A bond here is a distance within 0.4 Å of the sum of two covalent radii, or 0.3 Å with H.", "binding": "1 of its N is bonded to 1 Si of the surface.", "bonds_to_the_surface": {"adsorbate N (which had bonds to 2 C and 1 Si) to surface Si (which had bonds to 4 O)": {"ang": [1.95], "bond_index_ICOBI": [0.53]}}, "height_of_its_lowest_C_over_the_outermost_O_ang": -0.13, "its_most_changed_bonds_free_and_adsorbed_ang": {"Si–N": [[1.724, 1.872], [1.724, 1.707]], "C–N": [[1.448, 1.507], [1.445, 1.5], [1.448, 1.454], [1.445, 1.45]], "Si–C": [[1.871, 1.844], [1.871, 1.853]]}, "angles_free_and_adsorbed_deg": {"at its bonded N": [[112.5, 120.1, 124.5], [104.9, 106.8, 107.4]]}, "largest_move_in_the_slab_but_for_H_ang": {"O": 0.33}, "shortest_distance_to_its_periodic_images_ang": 6.54}, "parts_of_the_energy_eV": {"straining_the_slab": 1.31, "straining_the_adsorbate": 0.49, "joining_the_two_in_those_shapes": -3.68}, "rVV10's_term_within_the_whole_eV": -0.56, "bader_charges_e": {"net_on_the_adsorbate's_atoms": 0.09, "at_its_closest_bonds_before_and_after": {"adsorbate N (which had bonds to 2 C and 1 Si)": [-1.53, -1.57], "surface Si (which had bonds to 4 O)": [3.31, 3.31]}}, "dipole_of_the_free_adsorbate_debye": 0.06, "shift_of_the_vacuum_level_on_adsorption_eV": -1.31, "structure": {"about": "In Å, from the slab's nearest atom, with z along the outward normal.", "cell_ang": [[12.048, 0.0, 0.0], [-0.184, 12.041, 0.0], [0.0, 0.0, 31.0]], "adsorbate": ["Si 2.09 0.41 2.44", "C 1.60 2.17 2.77", "H 2.49 2.75 3.01", "H 1.10 2.57 1.88", "H 0.90 2.30 3.60", "C 3.38 0.29 1.13", "H 3.07 0.84 0.24", "H 3.60 -0.73 0.82", "H 4.31 0.73 1.50", "C 0.76 -1.91 1.97", "N 0.54 -0.43 1.82", "C -0.56 -0.10 2.79", "H -0.07 -2.44 1.51", "H 1.68 -2.22 1.49", "H 0.80 -2.14 3.04", "H -1.44 -0.70 2.53", "H -0.82 0.95 2.73", "H -0.24 -0.36 3.80", "C 2.10 -0.09 5.19", "N 2.63 -0.36 3.87", "C 3.53 -1.50 3.85", "H 1.47 0.80 5.20", "H 2.92 0.07 5.90", "H 1.51 -0.94 5.57", "H 3.95 -1.66 2.86", "H 3.02 -2.42 4.16", "H 4.36 -1.34 4.55"], "nearest_atoms_of_the_slab": ["Si 0.00 0.00 0.00", "H 2.39 4.02 1.52", "O -0.71 1.49 0.54", "O 0.96 -1.32 -0.58", "O 0.98 1.03 -0.97", "O -1.54 -0.81 0.03", "O 3.15 -0.59 -2.03", "O 2.79 4.89 1.42", "O 2.86 -4.65 0.87", "O 5.28 -2.93 0.43", "O 5.64 -0.86 -1.18", "O 3.11 -2.95 -1.00", "Si 2.13 -1.79 -1.60", "O 4.76 1.48 -2.19", "Si -2.04 2.29 0.15", "Si 4.68 -0.16 -2.29", "Si -3.13 -0.41 -0.16", "Si 4.02 -3.91 -0.07", "O -1.76 3.81 0.77", "O -3.25 1.14 0.42", "Si 6.43 -2.06 -0.42", "O 2.41 2.63 -2.54", "O 0.38 5.63 0.66", "Si 1.06 1.74 -2.40", "O -1.81 -5.61 1.10", "Si 4.01 2.84 -2.67", "O -4.38 -1.34 0.44", "Si 1.98 5.93 0.47"]}}, "orbital_levels_from_the_vacuum_eV": {"about": "A thin slab's edges differ from a thick crystal's, and may be those of either face. An empty level within 1.2 eV of the vacuum is left out.", "r²SCAN+rVV10": {"clean_slab_over_the_whole_zone": {"highest_filled": -8.0, "lowest_empty": -2.19}, "free_adsorbate": {"highest_filled": -4.92}, "with_the_adsorbate_on_the_mesh": {"highest_filled": -5.59, "shares_of_those_on_the_adsorbate": [0.99]}}, "HSE06": {"clean_slab_over_the_whole_zone": {"highest_filled": -8.93, "lowest_empty": -2.01}, "free_adsorbate": {"highest_filled": -5.62}, "with_the_adsorbate_on_the_mesh": {"highest_filled": -6.28, "shares_of_those_on_the_adsorbate": [0.99]}}}, "runs_below": "They are those on the slab with its adsorbate, and any that ran out of memory. The references' had like inputs, and are left out with their warnings. The first steps were stopped after six on purpose, which the DFT code can call a failure.", "run_times": ["relaxations with a learned potential, and not DFT (122 atoms): 41 s on one shared H100.", "search for poses with the learned potential PET-MAD-S 1.6.0 and D3 (122 atoms): 1,287 s on 16 vCPUs (Intel Xeon).", "r²SCAN+rVV10 first steps from several poses in the DFT code, 3 runs (122 atoms): 443 to 764 s each on 8 vCPUs (Intel Xeon).", "r²SCAN+rVV10 relaxation, 5 runs (122 atoms): 76 to 506 s each on 8 vCPUs (Intel Xeon).", "r²SCAN+rVV10 single point, 2 runs (122 atoms): 83 to 337 s each on 8 vCPUs (AMD EPYC, Intel Xeon).", "rev-vdW-DF2 and RPBE single points (122 atoms): 90 s on 8 vCPUs (Intel Xeon).", "HSE06 single point (122 atoms): 362 s on 8 vCPUs (Intel Xeon).", "run in the DFT code that needed more memory: 304 s on 8 vCPUs (AMD EPYC).", "ωB97M-V single point (122 atoms): 333 s on 16 vCPUs (AMD EPYC)."]}